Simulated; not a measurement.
{"material": "amorphous Ga₆₇In₁₈Zn₉Al₆ oxide", "nominal_atomic_percent": {"Al": 2.44, "Ga": 27.29, "In": 7.33, "O": 59.27, "Zn": 3.67}, "how_its_cells_were_made": "The learned potential PET-MAD-S 1.6 cooled 6 melts of about 101 atoms (starting temperature 2900 to 3300 K) at 64 to 73 K/ps, with its pressure corrected to DFT's, to 45% of their starting temperature, and then to 300 K in a few ps. VASP, in r²SCAN+rVV10 without spin, then relaxed each glass's atoms and volume at 0 K. Springs kept the hot anions from pairing. So fast a quench leaves more disorder than a real glass has, and the composition may really crystallise or unmix.", "cell": "Number 5 of 6. One cell's values scatter about the glass's.", "atoms_in_the_cell": {"Al": 2, "Ga": 28, "In": 8, "O": 60, "Zn": 3}, "structure": {"method": "A learned potential's quench, last relaxed in r²SCAN+rVV10 by our DFT code.", "cubic_cell_side_angstrom": 10.712, "positions_angstrom": {"Al": [[0.51, 4.7, 1.85], [4.16, 8.39, 9.1]], "Ga": [[7.91, 10.14, 6.41], [7.59, 7.03, 5.46], [0.54, 9.61, 3.9], [9.39, 1.4, 2.45], [1.03, 8.05, 9.7], [6.98, 2.43, 0.43], [2.47, 0.11, 8.61], [6.1, 8.46, 1.29], [10.6, 3.48, 4.67], [10.66, 9.2, 7.0], [4.9, 0.88, 7.02], [0.89, 2.51, 10.47], [1.06, 10.57, 0.92], [8.6, 4.7, 6.65], [2.86, 5.49, 0.15], [8.18, 9.27, 3.32], [3.24, 10.56, 3.62], [2.18, 1.49, 5.83], [5.42, 6.05, 10.07], [5.22, 5.25, 2.2], [9.05, 8.83, 0.16], [10.01, 1.79, 7.25], [5.01, 8.02, 4.06], [4.8, 3.58, 5.31], [7.55, 3.75, 3.83], [8.66, 3.25, 9.12], [5.36, 6.43, 7.23], [2.6, 4.37, 3.78]], "In": [[8.35, 5.59, 1.05], [4.02, 0.39, 0.7], [6.6, 0.02, 9.42], [10.53, 6.71, 4.19], [8.27, 7.4, 8.53], [0.56, 4.94, 8.89], [3.55, 3.66, 8.17], [6.22, 0.87, 3.56]], "O": [[5.97, 9.23, 3.01], [0.8, 8.13, 2.83], [5.87, 7.67, 5.59], [1.24, 6.35, 10.24], [9.07, 7.03, 10.47], [3.34, 8.78, 4.3], [2.14, 5.43, 1.88], [9.75, 10.38, 3.08], [2.55, 10.08, 1.83], [1.6, 0.37, 4.28], [7.88, 9.19, 1.48], [2.5, 9.13, 9.52], [8.49, 7.57, 3.92], [4.52, 5.3, 5.98], [2.61, 1.73, 7.68], [3.82, 7.02, 10.28], [7.65, 5.11, 5.03], [1.99, 4.86, 7.46], [8.42, 8.39, 6.59], [0.41, 2.21, 5.88], [3.91, 0.31, 5.55], [8.5, 2.89, 7.18], [9.15, 2.76, 3.73], [8.13, 9.36, 9.38], [5.04, 2.69, 7.02], [3.63, 7.65, 7.36], [4.39, 4.22, 3.46], [5.85, 7.59, 8.74], [2.96, 3.03, 5.12], [7.62, 4.06, 10.48], [0.04, 1.38, 1.2], [5.45, 1.56, 10.53], [7.6, 10.48, 4.63], [9.88, 5.58, 2.49], [6.3, 2.64, 4.6], [10.19, 5.03, 5.58], [1.96, 6.02, 4.48], [7.56, 1.54, 1.99], [4.52, 6.96, 2.65], [8.02, 1.6, 9.81], [7.36, 6.09, 7.18], [5.09, 5.06, 8.57], [10.53, 2.52, 8.9], [6.61, 0.25, 7.33], [2.29, 3.8, 9.98], [4.39, 0.95, 2.71], [6.96, 4.54, 2.31], [9.29, 5.01, 8.45], [10.57, 7.92, 8.28], [10.61, 3.98, 0.39], [0.98, 3.59, 3.2], [5.21, 9.45, 0.0], [0.21, 8.51, 5.34], [9.57, 0.04, 7.02], [4.59, 4.75, 0.56], [0.1, 9.28, 0.1], [6.49, 6.72, 0.79], [2.06, 0.94, 10.35], [1.59, 10.13, 7.08], [4.33, 10.38, 8.41]], "Zn": [[2.71, 6.14, 6.28], [2.51, 7.24, 2.88], [3.13, 9.15, 6.26]]}}, "density": {"method": "The volume that VASP's r²SCAN+rVV10 gave after the learned potential's quench.", "known_error": "It was 4% from the measured density (root mean square) in 45 oxide glasses and dense films.", "g_per_cm3": 5.51}, "thermal_conductivity": {"method": "Calculated by the harmonic theory of Allen and Feldman, in r²SCAN+rVV10 without spin, by our plane-wave PAW DFT code. That relaxed the cell's atoms again at its volume, to 0.003 eV/Å, and found its force constants by perturbation theory, at 500 eV and Γ. They were interpolated to 4×4×4 wavevectors, with the long-ranged forces of the Born charges. A mode's diffusivity sums its couplings to the others by the heat flux, and we gave that sum's delta function a Gaussian's standard deviation of 1.1 meV, which is four spacings of the lower half of the modes. The modes have Bose–Einstein statistics, and the structure is frozen at every temperature. Anharmonicity, the long free paths of sound waves, any electrons' heat and a film's interfaces are left out.", "known_error": "It usually reads low, and it failed its check on films. For about 55 bulk oxide glasses at room temperature, it gave a median 0.8 of the measured value, and 0.65 to 1.1 for eight in ten. About a quarter of those were measured as diffusivities, which we multiplied by our own heat capacities. For 19 oxide and nitride films the median was 0.8 too, but that range was 0.5 to 1.6, and it predicted the changes between one laboratory's films no better than assuming none. In–Zn and In–Ga–Zn oxides read 0.45 to 0.75, and no oxide of Hf or Zr could be checked. Other temperatures are nearly unchecked, and the cold values can be much lower still, as Si₃N₄'s was at 100 K.", "at_300_k_w_per_m_k": 0.788, "along_x_y_and_z_at_300_k_w_per_m_k": [0.795, 0.752, 0.817], "by_temperature_w_per_m_k": {"100 K": 0.431, "150 K": 0.574, "200 K": 0.671, "250 K": 0.74, "300 K": 0.788, "400 K": 0.848, "500 K": 0.881, "600 K": 0.9}}, "dielectric_response": {"method": "Perturbation theory in r²SCAN+rVV10 by our DFT code, on a shifted 2×2×2 mesh, with the ions' part from the harmonic modes at Γ. One soft mode can dominate that part in a cell.", "known_error": "These weren't themselves checked against measurements. In 356 oxide cells both constants were a median 2% above those of a method in VASP, whose static constant erred by about 25% against measured oxides. That one was 1.6 to 1.8 times too high for five of nine films with much La or Zr, and only 0.4 to 0.6 of the four highest measured constants, those of Nb₂O₅, SrTa₂O₆, LaLuO₃ and a bismuth borate.", "electronic_dielectric_constant": 3.72, "static_dielectric_constant": 12.3, "mean_born_charges_e": {"Al": 2.86, "Ga": 2.92, "In": 3.24, "O": -2.0, "Zn": 2.09}}, "run_times": ["r²SCAN+rVV10 relaxation, perturbation theory with a field and Allen–Feldman sums in our DFT code (101 atoms): 581 s on 16 vCPUs (AMD EPYC)."]}